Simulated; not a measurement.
{"formula": "MgGa2O4", "space_group": "Cm", "property": "spin–orbit splittings at the band edges", "method": {"name": "r²SCAN with spin–orbit coupling", "program": "dft", "known_error": "In our tests on 11 semiconductors with no atom heavier than tellurium, r²SCAN's split-off energies were typically 5% under the measured ones (in Carrier and Wei, arXiv:cond-mat/0403409), while its gaps are usually too narrow, and its spin splittings have had only one test against measurement (Sakano et al., arXiv:1205.3005)."}, "notes": ["The bands, and so the gap, were made self-consistent with spin–orbit coupling, with no atom moved.", "The remaining notes are on the crystal's structure and ground state.", "The gap in r²SCAN is typically 20 to 30% too narrow, by our tests."], "caution": "The crystal's structure or ground state is in some doubt; see the notes after the results.", "structure": {"cell": {"a": 10.126, "b": 5.892, "c": 19.389, "beta": 99.95}, "sites": [["Mg", "2a", 0, 0, 0], ["Mg", "2a", 0.0271, 0, 0.5907], ["Mg", "2a", 0.1508, 0, 0.4664], ["Mg", "2a", 0.2497, 0, 0.7463], ["Mg", "2a", 0.2758, 0, 0.3418], ["Mg", "2a", 0.4001, 0, 0.2169], ["Mg", "2a", 0.5268, 0, 0.0931], ["Mg", "2a", 0.7783, 0, 0.8422], ["Ga", "2a", 0.0495, 0, 0.1835], ["Ga", "2a", 0.3009, 0, 0.9371], ["Ga", "2a", 0.5017, 0, 0.4983], ["Ga", "2a", 0.5516, 0, 0.6868], ["Ga", "2a", 0.6517, 0, 0.9706], ["Ga", "2a", 0.7518, 0, 0.2516], ["Ga", "2a", 0.8002, 0, 0.433], ["Ga", "2a", 0.9022, 0, 0.7199], ["Ga", "4b", 0.0238, 0.244, 0.8421], ["Ga", "4b", 0.0258, 0.2501, 0.3416], ["Ga", "4b", 0.2751, 0.2472, 0.5904], ["Ga", "4b", 0.2747, 0.2528, 0.093], ["O", "2a", 0.0791, 0, 0.7817], ["O", "2a", 0.0852, 0, 0.2834], ["O", "2a", 0.2159, 0, 0.1511], ["O", "2a", 0.2174, 0, 0.6434], ["O", "2a", 0.3359, 0, 0.0346], ["O", "2a", 0.3372, 0, 0.5315], ["O", "2a", 0.4664, 0, 0.3998], ["O", "2a", 0.4697, 0, 0.9034], ["O", "2a", 0.5843, 0, 0.2834], ["O", "2a", 0.586, 0, 0.7851], ["O", "2a", 0.7162, 0, 0.1538], ["O", "2a", 0.7208, 0, 0.6533], ["O", "2a", 0.8268, 0, 0.0335], ["O", "2a", 0.8352, 0, 0.5338], ["O", "2a", 0.9672, 0, 0.4013], ["O", "2a", 0.9674, 0, 0.8978], ["O", "4b", 0.0969, 0.2435, 0.5315], ["O", "4b", 0.102, 0.2707, 0.0325], ["O", "4b", 0.204, 0.2414, 0.4015], ["O", "4b", 0.2045, 0.2635, 0.904], ["O", "4b", 0.348, 0.2409, 0.2832], ["O", "4b", 0.351, 0.2681, 0.7807], ["O", "4b", 0.4534, 0.2419, 0.1516], ["O", "4b", 0.4552, 0.2638, 0.6536]], "relaxed_in": "r²SCAN", "starting_structure": "a calculated one from the Materials Project"}, "values": {"r²SCAN_gap_without_the_coupling_eV": 3.38, "r²SCAN_gap_with_the_coupling_eV": 3.38, "valence_top_at": "Γ", "conduction_bottom_at": "Γ", "valence_spin_splitting_meV": 0, "valence_spin_splitting_coefficient_α_eV_Å": "under 0.05", "conduction_spin_splitting_meV": 0, "conduction_spin_splitting_coefficient_α_eV_Å": "under 0.05"}, "ground_state": {"method": "r²SCAN", "program": "dft", "energy_above_hull_meV_per_atom": 17, "magnetic_order": "none"}, "notes_on_the_results": {"notes": ["Without the coupling, neither edge is a threefold level that lies clear of the other bands, so no split-off energy is given.", "Spins at the valence edge: the band's two branches lie within 1 meV of each other. Near Γ they have no splitting that is linear in k, or one with a coefficient under 0.05 eV Å. The fit gives about 0.024, which is too small to be resolved here.", "Spins at the conduction edge: the band's two branches lie within 1 meV of each other. Near Γ they have no splitting that is linear in k, or one with a coefficient under 0.05 eV Å. The fit gives about 0.005, which is too small to be resolved here.", "The remaining notes are on the crystal's structure and ground state.", "The crystal lies 17 meV per atom above another structure of this formula, one from OQMD in space group P4_122."]}, "run_times": {"this_property": ["r²SCAN+SOC single point with band energies (56 atoms, 16 k-points, with a search for the band edges over many further k-points): 7.5 min on 16 vCPUs (Intel Xeon)."]}}